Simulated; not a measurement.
{"formula": "BiBO3", "space_group": "P2_1/c", "property": "band gap", "method": {"name": "HSE06, without phonons or spin–orbit coupling, but for the values that name the coupling", "program": "dft", "known_error": "In our tests on 56 compounds of Tl, Pb or Bi, HSE06 without spin–orbit coupling missed the measured gap by 0.5 eV on average, and was usually too wide."}, "notes": ["The change that spin–orbit coupling makes to the gap is from HSE06 made self-consistent with it.", "In our tests on 16 gaps under 4 eV, HSE06 with the coupling was 0.2 eV narrower than measured on average, and it can be 1 eV narrower in an ionic crystal.", "Coordinates of k are in the reciprocal axes of the conventional cell."], "structure": {"cell": {"a": 6.616, "b": 5.052, "c": 8.32, "beta": 109.25}, "sites": [["Bi", "4e", 0.2414, 0.2395, 0.1237], ["B", "4e", 0.2895, 0.7472, 0.8878], ["O", "4e", 0.1651, 0.6229, 0.4663], ["O", "4e", 0.2614, 0.0223, 0.363], ["O", "4e", 0.4296, 0.615, 0.3282]], "relaxed_in": "r²SCAN", "starting_structure": "a measured one from the Crystallography Open Database"}, "values": {"band_gap_eV": 4.43, "gap_type": "direct", "valence_top_at": "zone-boundary point k = (0.5, 0, 0)", "conduction_bottom_at": "zone-boundary point k = (0.5, 0, 0)", "least_direct_gap_eV": 4.43, "band_gap_with_spin_orbit_eV": 3.95, "gap_type_with_spin_orbit": "indirect", "least_direct_gap_with_spin_orbit_eV": 4.04}, "ground_state": {"method": "r²SCAN", "program": "dft", "energy_above_hull_meV_per_atom": 0, "band_gap_eV": 3.69, "band_gap_with_spin_orbit_eV": 3.23, "magnetic_order": "none"}, "run_times": {"this_property": ["HSE06 single point with band energies, 2 runs (20 atoms): 26 s (18 k-points, bands at 2 k-points) and 52 s (24 k-points, bands at 3 k-points) on 16 vCPUs (AMD EPYC).", "HSE06+SOC single point with band energies (20 atoms, 18 k-points, bands at 2 k-points): 3.6 min on 16 vCPUs (Intel Xeon).", "Together these used 79 vCPU-minutes."]}}